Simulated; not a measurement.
{"formula": "Fe3NiRh12", "space_group": "P4/mmm", "property": "Bader charges", "method": {"name": "r²SCAN, with Bader's analysis of the density", "program": "our DFT code", "known_error": "In our tests on over 100 crystals, our DFT code's and VASP's mean charges of an element differed by 0.01 e in the median, and by about 0.3 e at most, in perchlorates, where our DFT code's match a calculation with all the electrons."}, "notes": ["Sites are numbered by element in the order of the structure's list, and are given only where an element's atoms differ by 0.05 e or more.", "A Bader charge is not an oxidation state: in a salt it's usually smaller, and in an alloy it also counts how the atoms share the space.", "Our own script averages the atoms' charges, and gives any maximum of the density on a bond between two like atoms of a non-metal or metalloid to those atoms.", "Electrons between the atoms, as in an electride, count as an atom's unless the density has a maximum there.", "The remaining notes are on the crystal's structure and ground state.", "r²SCAN puts the magnetic metals Cr, Fe and Co too low in energy beside many of their compounds, so one that has been made can seem unstable, most of all where that element is among its competing phases.", "r²SCAN can give a metal moments that are too large, or that the real one lacks, and can choose the wrong order."], "caution": "The crystal's structure or ground state is in some doubt; see the notes after the results.", "values": {"mean_charges_e": {"Fe": 0.79, "Ni": 0.28, "Rh": -0.22}, "charges_of_unlike_sites_e": {"Rh1": -0.26, "Rh2": -0.11, "Rh3": -0.25, "Rh4": -0.26, "Rh5": -0.18}, "mean_basin_volumes_Å3": {"Fe": 9.8, "Ni": 10.3, "Rh": 14.5}}, "structure": {"cell": {"a": 3.773, "c": 15.048}, "sites": [["Fe", "1a", 0, 0, 0], ["Fe", "2g", 0, 0, 0.2505], ["Ni", "1b", 0, 0, 0.5], ["Rh", "1c", 0.5, 0.5, 0], ["Rh", "1d", 0.5, 0.5, 0.5], ["Rh", "2h", 0.5, 0.5, 0.2505], ["Rh", "4i", 0, 0.5, 0.1254], ["Rh", "4i", 0, 0.5, 0.3766]], "relaxed_in": "r²SCAN", "starting_structure": "a calculated one from the Alexandria database"}, "ground_state": {"method": "r²SCAN", "program": "our DFT code", "energy_above_hull_meV_per_atom": 27, "magnetic_order": "ferrimagnetic", "kind_of_order_is_decided_in_this_method": false}, "notes_on_the_results": {"notes": ["The remaining notes are on the crystal's structure and ground state.", "The magnetic order is undecided, since the lowest states are too close to rank with confidence."]}, "run_times": {"this_property": ["Our DFT code, r²SCAN single point with Bader charges (16 atoms, 972 k-points, spin-polarised): 66 s on 16 vCPUs (AMD EPYC)."]}}